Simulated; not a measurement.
{"material": "amorphous SiO₂/largely crystalline HfO₂ with an oxide layer of 50% Hg and 50% Lu", "family": "dipole layers between amorphous silica and largely crystalline hafnia", "design": {"dopant": "Lu", "codopant": "Hg", "share": 50}, "added_cations_1e14_per_cm2": {"Hg": 3.63, "Lu": 3.63}, "method": "Learned potentials made this structure. NEP89 quenched the two films, and PET-MAD relaxed them, and then, with every mass set to 25 u, melted the middle of the stack at 5000 K, held it at 3200 K for 4.5 ps, cooled it to 1400 K in 9 ps and then to 100 K, and relaxed it. r²SCAN at 500 eV (PAW, Γ point, dipole correction) then relaxed it for up to 12 steps, towards 0.12 eV/Å. Atoms tagged 0 stayed where the potentials put them, and those tagged 2 moved as one body. The undoped stacks' and crystalline oxides' values were calculated beforehand in the DFT code, with the same PAW files. A threshold shift is the vacuum step of a blank, which is the same stack with a layer of HfO₂, less this stack's.", "check_against_measurements": "This method missed its check: for six elements, differences between mean shifts were 0.32 V off, where 0.25 was allowed and predicting no change gives 0.44. That supports a large change's direction, and not its size. The other quantities are unchecked. No measured shift was compared for Hg. No measured shift was compared for Lu.", "limits": "There is no silicon channel, gate metal or fixed charge, and the layer was put at the interface by hand. The potentials have no explicit long-range electrostatics. PET-MAD's energies favour large dipoles more than r²SCAN's do, so it probably exaggerates differences between layers. The slab's free faces can set its gap. The melt's height is fixed by an assumed volume for each oxide, which the added thickness mostly repeats.", "note": "This is one small glass. Its step scatters from glass to glass by 0.6 to 1.2 V, depending on the layer, so only the mean of many is a prediction. A state's shares are as the DFT code divides it among the atoms, and another division would give other shares.", "zero_of_the_shifts": "The blank only adds HfO₂ to HfO₂, which should shift nothing, yet its vacuum step lies 0.26 ± 0.05 V from that of the stack with no layer, for an unknown cause. So the zero of these shifts is unsure by about that much, and those from the blank were mostly more negative than the measured ones.", "left_out_of_the_mean_because": "the gap was under 0.2 eV", "r2SCAN": {"vacuum_step_hafnia_less_silica_eV": -0.463, "slab_gap_eV": 0.133, "highest_filled_state_shares": {"O": 0.95, "Si": 0.0, "Hf": 0.05, "Hg": 0.0, "Lu": 0.0}, "lowest_empty_state_shares": {"O": 0.95, "Si": 0.0, "Hf": 0.05, "Hg": 0.0, "Lu": 0.0}, "threshold_shift_V": -1.145, "largest_force_left_eV_per_angstrom": 0.923, "dopants": {"Hg": {"effective_coordination_number": 2.26, "oxygen_bond_angstrom": 2.184, "share_of_its_oxygens_on_Si": 0.8, "share_of_its_oxygens_on_Hf": 0.4}, "Lu": {"effective_coordination_number": 5.61, "oxygen_bond_angstrom": 2.249, "share_of_its_oxygens_on_Si": 0.5, "share_of_its_oxygens_on_Hf": 0.75}}, "Si_O_Si_bridges": 40, "oxygens_on_one_Si": 16, "O_O_bonds": 0}, "structure_from_the_learned_potentials": {"cell_angstrom": [10.5, 10.5, 29.0], "elements": "O O O Si O Si O Si O O O Si Si O Si O Si O O Si O O O Si Si O O O Si Si O Si O Si O Si O Si O Si O O Si O Si O O O O Si O O O O O O O O O O Si O Si O Si O O O O O Si O Hf Hf O Hf O O O O O O Hf O Hf Hf O Hf O Hf O O O O O Hf Hf Hf O O Hf O Hf O O O O Hf Hf O O O Hf O O O Hf O O Hf O O O Hf O O O O O O Hf O Hf O O O Hf O O Hf O O Hf O O O O O Hg O O Hg Lu O Lu Lu O Lu O O Hg Hg", "tags": "111010011010001111101001000000111001010101100100101101010011110010001110222112122122121111221112111212121121212122121122212221212111212212121221111111111111111111", "positions_angstrom": [[1.764, 5.993, 17.882], [2.428, 3.214, 10.288], [4.65, 0.434, 9.9], [3.048, 6.274, 8.501], [6.102, 6.275, 9.994], [3.704, 4.766, 6.035], [3.866, 1.414, 7.546], [4.162, 0.081, 13.687], [4.69, 2.373, 19.049], [5.513, 8.206, 5.421], [5.084, 3.938, 10.199], [8.765, 9.824, 6.353], [5.03, 0.634, 8.362], [2.208, 0.648, 5.597], [4.964, 5.592, 12.981], [6.842, 0.106, 11.36], [5.654, 7.448, 9.032], [8.896, 8.138, 11.637], [8.5, 1.541, 9.861], [8.962, 6.721, 6.544], [3.783, 4.633, 12.302], [8.94, 5.704, 7.824], [10.147, 10.12, 5.509], [1.653, 6.21, 16.274], [7.987, 1.631, 8.34], [7.657, 6.452, 5.574], [0.04, 3.918, 8.981], [5.44, 9.821, 7.471], [5.764, 9.775, 5.864], [8.961, 4.293, 8.621], [4.316, 7.111, 12.951], [5.458, 9.959, 10.908], [0.782, 1.447, 9.245], [3.611, 1.467, 5.945], [2.461, 5.691, 5.432], [3.549, 4.31, 10.695], [8.666, 0.412, 7.543], [8.058, 1.148, 11.363], [1.766, 6.825, 7.679], [0.972, 10.319, 9.152], [6.324, 6.992, 7.618], [7.872, 4.387, 9.898], [6.282, 1.731, 15.115], [6.371, 1.542, 8.413], [6.106, 6.777, 6.012], [9.303, 0.29, 12.088], [8.414, 3.063, 7.691], [5.112, 5.533, 5.609], [4.407, 5.151, 18.394], [1.471, 6.856, 6.07], [5.94, 8.721, 9.985], [10.263, 9.577, 9.973], [4.819, 0.511, 5.269], [7.442, 10.051, 17.686], [8.879, 8.308, 6.949], [4.578, 9.768, 12.255], [3.632, 4.993, 7.656], [3.628, 3.132, 5.623], [2.316, 9.876, 9.887], [0.21, 2.8, 11.569], [9.995, 9.341, 11.57], [0.04, 1.868, 15.454], [1.202, 9.896, 6.015], [1.726, 8.403, 5.536], [6.44, 4.827, 10.561], [1.096, 9.805, 7.62], [4.09, 7.516, 8.699], [7.354, 10.024, 5.537], [7.827, 2.368, 12.323], [2.913, 5.687, 10.02], [0.797, 2.865, 10.074], [10.402, 6.494, 5.803], [4.175, 9.325, 23.297], [9.432, 9.32, 23.309], [5.322, 0.572, 23.731], [2.829, 9.187, 19.44], [2.009, 4.045, 20.056], [0.396, 2.32, 21.913], [4.15, 7.463, 19.439], [5.647, 5.824, 21.912], [5.318, 4.075, 23.726], [0.335, 7.207, 16.295], [4.171, 5.821, 23.297], [8.178, 2.32, 21.726], [4.768, 7.666, 15.147], [1.513, 0.572, 22.195], [1.694, 9.025, 17.779], [7.882, 8.419, 16.276], [8.305, 7.548, 18.007], [7.735, 4.922, 15.23], [0.398, 9.322, 21.914], [8.173, 5.824, 21.726], [9.902, 8.978, 19.414], [9.07, 4.321, 13.817], [6.911, 5.126, 17.182], [1.508, 7.571, 22.191], [5.878, 0.81, 18.45], [2.746, 2.268, 19.452], [6.788, 7.667, 20.101], [2.882, 0.577, 23.67], [10.484, 7.301, 18.482], [0.075, 7.566, 23.724], [2.901, 5.864, 19.558], [5.317, 7.572, 23.728], [6.892, 4.755, 19.644], [6.949, 0.368, 20.088], [8.136, 0.572, 23.688], [6.019, 6.428, 18.676], [4.172, 2.321, 23.299], [2.777, 7.189, 15.624], [2.921, 5.818, 21.708], [5.769, 7.593, 16.884], [1.509, 4.07, 22.192], [2.927, 9.333, 21.709], [1.936, 0.519, 20.026], [5.653, 9.325, 21.918], [8.454, 4.152, 18.444], [9.905, 2.583, 18.168], [2.878, 4.073, 23.665], [9.43, 2.318, 23.309], [0.393, 5.819, 21.909], [1.557, 7.451, 20.024], [8.132, 7.573, 23.683], [6.763, 4.073, 22.208], [0.075, 4.069, 23.727], [5.436, 1.038, 13.928], [2.925, 2.32, 21.708], [1.474, 4.791, 15.576], [2.879, 7.574, 23.66], [9.787, 5.549, 19.004], [8.001, 9.152, 19.574], [3.735, 9.448, 14.787], [9.427, 5.818, 23.308], [7.259, 2.432, 17.935], [8.132, 4.071, 23.682], [8.182, 9.33, 21.727], [0.618, 3.266, 16.685], [0.079, 0.569, 23.729], [9.195, 4.321, 16.48], [6.767, 0.573, 22.212], [4.319, 10.15, 18.675], [5.652, 2.322, 21.919], [6.762, 7.573, 22.209], [6.427, 8.819, 14.694], [5.452, 5.718, 14.553], [2.835, 0.995, 13.472], [2.266, 2.589, 17.564], [0.754, 9.121, 12.561], [2.288, 0.419, 11.617], [8.187, 6.829, 15.101], [5.434, 1.368, 16.472], [7.589, 8.447, 13.096], [5.402, 3.55, 17.314], [9.59, 9.56, 16.07], [9.616, 2.316, 13.416], [1.246, 9.115, 15.805], [6.27, 3.364, 15.182], [8.91, 1.072, 16.859], [6.346, 5.134, 12.186], [7.848, 1.311, 15.052], [2.089, 7.127, 12.568], [0.069, 5.621, 13.112]]}, "structure_after_r2SCAN": {"cell_angstrom": [10.5, 10.5, 29.0], "elements": "O O O Si O Si O Si O O O Si Si O Si O Si O O Si O O O Si Si O O O Si Si O Si O Si O Si O Si O Si O O Si O Si O O O O Si O O O O O O O O O O Si O Si O Si O O O O O Si O Hf Hf O Hf O O O O O O Hf O Hf Hf O Hf O Hf O O O O O Hf Hf Hf O O Hf O Hf O O O O Hf Hf O O O Hf O O O Hf O O Hf O O O Hf O O O O O O Hf O Hf O O O Hf O O Hf O O Hf O O O O O Hg O O Hg Lu O Lu Lu O Lu O O Hg Hg", "tags": "111010011010001111101001000000111001010101100100101101010011110010001110222112122122121111221112111212121121212122121122212221212111212212121221111111111111111111", "positions_angstrom": [[2.035, 5.662, 17.343], [2.475, 3.139, 10.139], [4.802, 0.43, 9.933], [3.048, 6.274, 8.501], [6.049, 6.172, 9.987], [3.704, 4.766, 6.035], [3.866, 1.414, 7.546], [4.311, 0.047, 13.556], [4.968, 2.153, 18.749], [5.513, 8.206, 5.421], [5.122, 3.817, 10.097], [8.765, 9.824, 6.353], [5.03, 0.634, 8.362], [2.208, 0.648, 5.597], [5.023, 5.379, 12.911], [6.998, -0.075, 11.332], [5.654, 7.373, 9.03], [9.29, 7.987, 11.637], [8.536, 1.499, 9.845], [8.962, 6.721, 6.544], [3.82, 4.47, 12.208], [8.94, 5.704, 7.824], [10.147, 10.12, 5.509], [1.804, 5.992, 15.753], [7.987, 1.631, 8.34], [7.657, 6.452, 5.574], [0.04, 3.918, 8.981], [5.44, 9.821, 7.471], [5.764, 9.775, 5.864], [8.961, 4.293, 8.621], [4.56, 6.947, 12.701], [5.58, 9.874, 10.862], [0.748, 1.449, 9.139], [3.611, 1.467, 5.945], [2.461, 5.691, 5.432], [3.599, 4.203, 10.591], [8.666, 0.412, 7.543], [8.145, 1.037, 11.334], [1.766, 6.825, 7.679], [1.071, 10.352, 9.126], [6.324, 6.992, 7.618], [7.907, 4.354, 9.898], [6.58, 1.627, 14.824], [6.371, 1.542, 8.413], [6.106, 6.777, 6.012], [9.424, 0.226, 12.06], [8.414, 3.063, 7.691], [5.112, 5.533, 5.609], [4.745, 4.862, 18.243], [1.471, 6.856, 6.07], [6.032, 8.635, 9.946], [10.566, 9.526, 10.1], [4.819, 0.511, 5.269], [7.661, 9.884, 17.316], [8.879, 8.308, 6.949], [4.669, 9.65, 12.178], [3.632, 4.993, 7.656], [3.628, 3.132, 5.623], [2.525, 10.065, 9.722], [0.306, 2.775, 11.488], [10.243, 9.311, 11.685], [0.332, 1.65, 15.207], [1.202, 9.896, 6.015], [1.726, 8.403, 5.536], [6.45, 4.718, 10.512], [1.096, 9.805, 7.62], [4.09, 7.516, 8.699], [7.354, 10.024, 5.537], [7.884, 2.244, 12.299], [2.965, 5.621, 9.994], [0.833, 2.841, 9.98], [10.402, 6.494, 5.803], [4.387, 8.892, 22.863], [9.644, 8.887, 22.875], [5.533, 0.139, 23.297], [2.94, 8.902, 18.974], [2.225, 3.666, 19.608], [0.607, 1.887, 21.479], [4.254, 7.216, 18.954], [5.859, 5.391, 21.478], [5.53, 3.641, 23.292], [0.48, 6.965, 15.829], [4.383, 5.388, 22.862], [8.389, 1.887, 21.292], [4.849, 7.582, 14.744], [1.724, 0.139, 21.761], [1.857, 8.677, 17.317], [8.047, 8.351, 15.873], [8.576, 7.44, 17.558], [8.011, 4.781, 15.05], [0.61, 8.888, 21.48], [8.385, 5.39, 21.292], [10.151, 8.888, 18.945], [9.182, 4.286, 13.523], [7.196, 4.942, 17.171], [1.719, 7.137, 21.757], [6.068, 0.558, 18.128], [3.014, 1.896, 19.042], [7.045, 7.278, 19.651], [3.093, 0.143, 23.236], [10.741, 7.245, 17.95], [0.286, 7.133, 23.29], [3.023, 5.518, 19.112], [5.529, 7.139, 23.294], [7.808, 4.168, 19.93], [7.144, -0.006, 19.705], [8.348, 0.139, 23.254], [6.025, 6.435, 18.173], [4.384, 1.888, 22.865], [2.873, 7.026, 15.106], [3.132, 5.385, 21.274], [5.843, 7.522, 16.526], [1.721, 3.637, 21.758], [3.138, 8.9, 21.275], [2.072, 0.183, 19.588], [5.864, 8.892, 21.484], [8.949, 3.931, 18.145], [10.319, 2.419, 17.868], [3.09, 3.64, 23.231], [9.641, 1.884, 22.875], [0.604, 5.386, 21.475], [1.739, 7.129, 19.58], [8.344, 7.139, 23.248], [6.975, 3.639, 21.774], [0.286, 3.636, 23.293], [5.648, 0.941, 13.71], [3.137, 1.886, 21.274], [1.612, 4.576, 15.043], [3.09, 7.141, 23.226], [10.11, 5.45, 18.582], [8.25, 8.854, 19.151], [3.825, 9.408, 14.624], [9.639, 5.385, 22.874], [7.551, 2.286, 17.771], [8.343, 3.638, 23.248], [8.393, 8.896, 21.292], [1.006, 3.079, 16.32], [0.291, 0.136, 23.295], [9.508, 4.083, 16.155], [6.979, 0.14, 21.778], [4.448, 9.993, 18.326], [5.864, 1.889, 21.484], [6.974, 7.14, 21.775], [6.522, 8.726, 14.364], [5.332, 5.503, 14.504], [3.054, 1.053, 13.353], [2.658, 2.381, 17.148], [0.89, 9.196, 12.827], [2.519, 0.547, 11.476], [8.234, 6.68, 14.819], [5.766, 1.229, 16.201], [7.718, 8.255, 12.803], [5.674, 3.356, 17.029], [9.782, 9.396, 15.677], [9.765, 2.238, 13.292], [1.376, 8.926, 15.123], [6.561, 3.259, 14.956], [9.233, 0.877, 16.628], [6.404, 4.927, 12.141], [8.138, 1.205, 14.847], [2.256, 6.863, 12.23], [0.093, 5.577, 12.639]]}, "run_times": ["melt and quench of 2 cells with the learned potential PET-MAD, 64 runs (162 atoms): 2,402 to 5,779 s each on 4 vCPUs (AMD EPYC, Intel Xeon).", "r²SCAN relaxation, 122 runs (162 atoms): 155 to 1,559 s each on 16 vCPUs (AMD EPYC, Intel Xeon).", "HSE06 single point, 3 runs (162 atoms): 502 to 911 s each on 16 vCPUs (AMD EPYC, Intel Xeon)."]}